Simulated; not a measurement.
{"formula": "Ni(SO4)2", "space_group": "C2/m", "property": "electronic permittivity and Born charges", "method": {"name": "HSE06 perturbation theory, with the ions held, on the structure from r²SCAN+U+rVV10 (U = 2.4 eV on Ni)", "program": "dft", "known_error": "In our tests of HSE06 on 15 magnetic insulators, beside four in which it gave no value or didn't finish, the electronic permittivity was typically 6% from the measured one, and no crystal's mean error was much over 10%, except in two compounds of Eu, whose values were 20 and 51% too high, but no tested crystal was made of layers or chains."}, "notes": ["The remaining notes are on the crystal's structure and ground state.", "In our tests on oxides, the gap in r²SCAN with a U missed measured ones by 0.5 eV on average, and was about as often too wide as too narrow.", "r²SCAN+U+rVV10 can choose the wrong magnetic order, or give one to a crystal that really has none."], "caution": "The crystal's structure or ground state is in some doubt; see the notes after the results.", "structure": {"cell": {"a": 9.042, "b": 6.762, "c": 4.443, "beta": 98.87}, "sites": [["Ni", "2a", 0, 0, 0], ["S", "4i", 0.195, 0, 0.6549], ["O", "4i", 0.1707, 0, 0.3143], ["O", "4i", 0.353, 0, 0.7486], ["O", "8j", 0.1108, 0.1691, 0.7772]], "relaxed_in": "r²SCAN+U+rVV10 (U = 2.4 eV on Ni)", "starting_structure": "a calculated one from the Alexandria database"}, "values": {"electronic_permittivity": null, "refractive_index": null, "principal_refractive_indices": null, "birefringence": null, "reflectance_below_the_gap": null, "electronic_polarisability_Å3_per_formula_unit": null, "electronic_permittivity_tensor": null, "born_charges_e": null}, "ground_state": {"method": "r²SCAN+U+rVV10", "program": "dft", "energy_above_hull_meV_per_atom": 189, "magnetic_order": "ferrimagnetic", "kind_of_order_is_decided_in_this_method": false}, "notes_on_the_results": {"notes": ["No permittivity is given. In HSE06 the crystal doesn't keep its magnetic order.", "The remaining notes are on the crystal's structure and ground state.", "The crystal's relaxation moved far from the starting structure.", "The magnetic order is undecided, since the lowest states are too close to rank with confidence."]}, "run_times": {"this_property": ["HSE06 single point, 2 runs (11 atoms, 60 k-points, spin-polarised): 3.8 to 4.9 min each on 16 vCPUs (AMD EPYC)."]}}